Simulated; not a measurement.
{"formula": "NaLiNbCl6", "space_group": "P-31c", "property": "Bader charges", "method": {"name": "r²SCAN+rVV10, with Bader's analysis of the density", "program": "our DFT code", "known_error": "In our tests on over 100 crystals, our DFT code's and VASP's mean charges of an element differed by 0.01 e in the median, and by about 0.3 e at most, in perchlorates, where our DFT code's match a calculation with all the electrons."}, "notes": ["A Bader charge is not an oxidation state: in a salt it's usually smaller, and in an alloy it also counts how the atoms share the space.", "Our own script averages the atoms' charges, and gives any maximum of the density on a bond between two like atoms of a non-metal or metalloid to those atoms.", "The remaining notes are on the crystal's structure and ground state.", "Without a U, the gap in r²SCAN+rVV10 of a compound with moments on an open d shell can be several times too narrow.", "r²SCAN+rVV10 can choose the wrong magnetic order, or give one to a crystal that really has none."], "caution": "The crystal's structure or ground state is in some doubt; see the notes after the results.", "values": {"mean_charges_e": {"Na": 0.89, "Li": 0.91, "Nb": 2.22, "Cl": -0.67}, "mean_basin_volumes_Å3": {"Na": 9.2, "Li": 3.5, "Nb": 12.1, "Cl": 30.6}}, "structure": {"cell": {"a": 6.348, "c": 11.951}, "sites": [["Na", "2b", 0, 0, 0], ["Li", "2c", "1/3", "2/3", 0.25], ["Nb", "2d", "2/3", "1/3", 0.25], ["Cl", "12i", 0.0131, 0.3637, 0.6331]], "relaxed_in": "r²SCAN+rVV10", "starting_structure": "a calculated one from the Alexandria database"}, "ground_state": {"method": "r²SCAN+rVV10", "program": "our DFT code", "energy_above_hull_meV_per_atom": 20, "magnetic_order": "ferromagnetic", "kind_of_order_is_decided_in_this_method": false}, "notes_on_the_results": {"notes": ["The remaining notes are on the crystal's structure and ground state.", "The magnetic order is undecided, since the lowest states are too close to rank with confidence.", "A distortion to a lower symmetry strains the crystal by up to 0.6% and shifts atoms by up to 0.02 Å, which is averaged out in the structure that is given."]}, "run_times": {"this_property": ["Our DFT code, r²SCAN+rVV10 single point with Bader charges (18 atoms, 108 k-points, spin-polarised): 55 s on 16 vCPUs (Intel Xeon)."]}}